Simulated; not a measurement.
{"formula": "Sc5Ni2Cu", "space_group": "I4/mcm", "property": "a calculation that gave no result", "of": {"calculation": "the spins' linear response", "settings": {"transition": "Curie", "functional": "r2SCAN"}}, "method": {"name": "the spins' linear response, for the crystal as relaxed in r²SCAN", "program": "dft"}, "caution": "The crystal's structure or ground state is in some doubt; see the notes after the results.", "structure": {"cell": {"a": 7.114, "c": 11.722}, "sites": [["Sc", "4c", 0, 0, 0], ["Sc", "16l", 0.1608, 0.6608, 0.1414], ["Ni", "8h", 0.3704, 0.8704, 0], ["Cu", "4a", 0, 0, 0.25]], "relaxed_in": "r²SCAN", "starting_structure": "a calculated one from the Alexandria database"}, "ground_state": {"method": "r²SCAN", "program": "dft", "energy_above_hull_meV_per_atom": 34, "magnetic_order": "ferromagnetic", "kind_of_order_is_decided_in_this_method": false}, "notes_on_the_results": {"notes": ["The calculation in r²SCAN gave no ordering temperature. The response couldn't be completed, as happens where a moment dies on the finer mesh or the state is unstable, so there are no values.", "The remaining notes are on the crystal's structure and ground state.", "The magnetic order is undecided, since the lowest states are too close to rank with confidence. DFT often gives a metal weak moments that the real one lacks, so this one's may not be real."]}, "run_times": {"this_calculation": ["r²SCAN single point (16 atoms, 75 k-points, spin-polarised, light settings): 36 s on 4 vCPUs (Intel Xeon).", "r²SCAN single point with exchange couplings, stopped by an error (16 atoms, 7×7×7 k-mesh, spin-polarised): 25 min on 16 vCPUs (Intel Xeon).", "Together these used 6.8 vCPU-hours."]}}